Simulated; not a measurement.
{"defect": "a vacancy of Si", "passivant": "H", "place": "1.2 Å into the Si from interface 1, Si(001) under Si₃N₄", "stack": "Si₃N₄ on Si(001)", "series": ["H at one Si vacancy (at Si112, a vacancy of Si) in a stack of Si₃N₄ on Si(001), by the number of passivating atoms"], "model": "The clean cell has 253 atoms and is 11.5 × 11.5 Å in the plane. It repeats 19 Å of Si and 10 Å of amorphous Si₃N₄, with no vacuum. In the plane the Si has r²SCAN's lattice constant (a = 5.444 Å). The film is one small network of about 2.9 g/cm³, which stands in for the glass. 12% of its atoms are H, which its band edges and permittivity leave out. The channel's atoms with one, two and three bonds to N number 1, 6 and 2 at interface 1, and 2, 5 and 3 at interface 2. The cell has one twofold N atom and one fourfold N atom. The cell is one of 48 networks that were annealed by switching bonds under a model of springs, with 18 H atoms on chosen sorts of site. The learned potential PET-MAD relaxed the lowest, and r²SCAN chose among eight for a low energy, a clean gap, a small field in the channel and a usual density. The cell was aged until 47 anneals and pushes with PET-MAD proposed nothing that r²SCAN put 0.01 eV lower. r²SCAN then relaxed its atoms and its period. A real interface has many local structures, and this is only one.", "method": "Plane-wave PAW DFT in our DFT code, with waves that fade out about a cutoff of 510 eV and end at 561, the one k-point (¼, ¼, ¼) and 0.01 eV of Gaussian smearing. The meta-GGA r²SCAN and the screened hybrid HSE06 each relaxed all the atoms, at a fixed lattice. The learned potential PET-MAD, which knows no charge, relaxed 152 starts of the bare defect and 46 with the passivant, and proposed their forms. Rough neutral single points, and then the relaxed states' orbitals, suggested which charges could be stable with the Fermi level between about -1.5 and 2.7 eV on HSE06's scale below. No charge past ±4 was tried, nor past ±2 in a cell that differs from the clean one only by an O atom or an added H. r²SCAN relaxed the likeliest forms, and any that were built by rule, with the charge +4, +3, +2, +1, 0, −1, −2, −3 or −4 when bare and +1, 0, −1, −2, −3 or −4 with the passivant. In each charge that the bare defect or the passivated one held, it also relaxed any new form among the lowest two that another learned potential found from those forms and 32 or more distortions. For the bare and the passivated defect that search had two rounds, whose starts and forms are counted together, repeats included. The second had more and other distortions, and handed up to twice as many forms to r²SCAN. The search also started again from lower forms that other searches of this cell had reached. The bare defect's new moves were then tried in the passivated cell too. After that, each cell was started from the other's stable states, with the passivant taken out or put in as ions. HSE06 relaxed the lowest of them, and further starts. Each charge's lowest state was then solved again with a free spin and a search for lower electronic states. A charge counts only if it stays at the defect, and its periodic images are removed by this study's own solution of Komsa and Pasquarello's model for layered dielectrics. The single points are only of the charges that HSE06 holds. So small a cell can't show a shallow level. A layer's band edges are calculated apart, in the same functional on a k-mesh, and lined up by the potential at its inner atoms. They are the bulk material's, and lack a thin layer's confinement, though a monolayer's are those of the lone sheet. A crystal's have r²SCAN's shift from spin–orbit coupling, which nothing else has, and a glass's lie in the tails of its bands. No energy has vibrations or temperature.", "known_errors": "Against 10 measured activation energies of H₂'s reaction with dangling bonds and of the H's loss, with zero-point terms, HSE06 was 0.35 eV off on average (16% of their size). That missed our marks, but beat predicting no change between like cases. The others' mean misses were: HISS 0.36 eV (17%), r²SCAN 0.39 eV (18%). At the Si and Ge of a channel, its barriers counted from H₂ in the gas were on average 0.33 eV too low (21%), and its energies to free an H atom 0.48 eV too high (18%). Some of the measured barriers count from H₂ dissolved in the oxide, which could move that first error by 0.1 eV (6%) either way. Those are all in Si, SiGe, SiC or SiO₂, and no other material's, passivant's or step's energy was checked. r²SCAN's anharmonic X–H stretches were on average 2.6% from 12 measured ones, some of them on free surfaces. That failed our check, as it did no better between like cases than predicting no change. Against 10 measured levels of dangling bonds at Si and SiC under SiO₂, HSE06 was 0.58 eV off on average (28% of the gap). That failed our check, as it did no better between like cases than predicting no change. On Si its +1/0 levels were on average 0.31 eV too low (28%), and its 0/−1 levels 0.13 eV too high (12%). On SiC those of a C adatom over a second-layer C, which may not be the measured centre, were 2.01 eV too high (62%). Against 46 measured levels of main-group defects in bulk crystals, placed in the middle of such stacks' channels, HSE06 gave a value for 43, and was 0.13 eV off on average (7% of the gap). That missed our marks, but beat predicting no change between like cases. Against 24 measured levels of transition metals placed likewise, HSE06 was 0.18 eV off on average (13% of the gap). That passed our check. Against 9 measured levels in insulators, which are less surely assigned, HSE06 gave a value for 7, and was 0.54 eV off on average (8% of the insulator's calculated gap), mostly too low. That missed our marks, but beat predicting no change between like cases. Against 36 measured valence offsets at insulators, HSE06 was 0.73 eV off on average (36% of their size), mostly too low. That missed our marks, but beat predicting no change between like cases. HSE06's isotropic hyperfine couplings were a median of 22% from 9 measured ones. That missed our marks, but beat predicting no change between like cases. This stack's HSE06 barrier for holes from Si into amorphous Si₃N₄, as a mean over its interfaces, is 0.43 eV (23%) under the median of 5 laboratories' measurements. This stack's HSE06 barrier for electrons from the valence edge of Si into amorphous Si₃N₄, as a mean over its interfaces, is 0.20 eV (6%) under one laboratory's measurement. At the nitride's K centre (a dangling bond on Si with three N behind it), HSE06 had the neutral's spin on that Si, as measured, at 6 of 6 sites, and the measured negative U at 2 of 6 sites (with no value at 1). The mean of its two levels was 1.22 eV too low (27% of the gap). This is no independent check. A 4×4 k-mesh moved r²SCAN's formation energies of seven defects by up to 0.03 eV (about 1%) in a stack on Si that is 12 Å wide, and a Si vacancy's by 0.18 eV (about 5%) in one of 11 Å. The search for forms had one round unless the method says two, and it can miss a lower one, above all in a glass. After one round, a harder search put some charge over 0.1 eV lower in r²SCAN in 18 of 70 random defects, by 0.55 eV on average (19% of those formation energies) and up to 1.3. After two, a third round did so in 8 of 50 others, by 0.47 eV on average (23% of those formation energies) and up to 1.0. A state with fewer than two unpaired electrons had our DFT code's light search for lower electronic states, and its standard one lowered none of 180 such states. In 139 defects, VASP's r²SCAN levels on the same structures differed by 0.02 eV on average (0.8% of the first layer's HSE06 gap). In 73 cases drawn at random, a wider search from another seed found a passivated form over 0.1 eV lower in r²SCAN for 21, by up to 3.44 eV (74% of its binding energy). In 69 cases, VASP's r²SCAN binding energy on the same structures differed by 0.03 eV on average (0.5%).", "notes": ["In HSE06's charge 0 the passivant has left the defect's own atoms, and bonds to N228.", "The lone interstitial: In HSE06's charge +1 it brings the new bonds Si55–H254 and Si65–H254. In HSE06's charge −1 it brings the new bond Si55–H254.", "At a level outside the gap of Si, one of the two charges would in time give its carrier to those bands. It stays at the defect here, since this thin cell's gap is wider or its own atoms hold it.", "Bare: In HSE06's charge +2 and +1 a neighbouring Si has moved into the vacant site and left its own, which makes another defect. So a level between such a charge and another joins two different defects.", "Bare: In HSE06's charge 0 and −1 a neighbouring N has moved into the vacant site and left its own, which makes another defect. So a level between such a charge and another joins two different defects.", "Bare: In HSE06 these atoms have left their sites in the clean stack, by up to 3.7 Å: in charge +2 and +1, N219; in charge 0 and −1, Si110 and N219; in charge −2, Si110 and N225. The energies and levels of such a charge include that rearrangement.", "Bare: In HSE06's charge 0 and −1 the defect's rebonding has left Si101 short of a bond, about 5 Å away and 2.3 Å into the Si from interface 1, Si(001) under Si₃N₄. A carrier on such an atom counts as staying at the defect, but the place given and the model of the images don't follow it there. ", "With the passivant: In HSE06's charge +1 a neighbouring Si has moved into the vacant site and left its own, which makes another defect. So a level between such a charge and another joins two different defects.", "With the passivant: In HSE06's charge 0 a neighbouring N has moved into the vacant site and left its own, which makes another defect. So a level between such a charge and another joins two different defects.", "With the passivant: In HSE06 these atoms have left their sites in the clean stack, by up to 4.1 Å: in charge +1, Si110, N219 and N225; in charge 0, Si110 and N219; in charge −1, Si110 and N225. The energies and levels of such a charge include that rearrangement.", "With the passivant: In HSE06's charge +1 the defect's rebonding has left Si101 short of a bond, about 5 Å away and 2.6 Å into the Si from interface 1, Si(001) under Si₃N₄. A carrier on such an atom counts as staying at the defect, but the place given and the model of the images don't follow it there. "], "conventions": "Edges, levels and orbitals count from each functional's own valence edge of Si, where that layer comes nearest to the bare defect, though a lone interstitial inside that layer counts from the edge at its own place. A built-in field makes that edge vary with depth, which moves any energy that changes the charge. A binding energy is what it takes to remove the passivant, and a reaction energy is negative where passivation gives energy off. An energy at an edge or at mid-gap has the Fermi level there in Si, and each defect in its lowest held charge. Atoms keep their numbers in the clean stack, added ones follow those, and z runs across the layers. Each near atom is at its periodic image nearest the defect, so a bond may cross the cell's edge. An IAO charge is an atom's charge in our DFT code's intrinsic atomic orbitals.", "band_edges_eV": {"HSE06": {"Si": {"valence": 0.0, "conduction": 1.13}, "amorphous Si₃N₄": {"valence": -1.52, "conduction": 2.93}}, "HISS": {"Si": {"valence": 0.0, "conduction": 1.41}, "amorphous Si₃N₄": {"valence": -1.79, "conduction": 3.48}}, "TASK": {"Si": {"valence": 0.0, "conduction": 1.0}, "amorphous Si₃N₄": {"valence": -1.41, "conduction": 3.1}}, "r²SCAN": {"Si": {"valence": 0.0, "conduction": 0.76}, "amorphous Si₃N₄": {"valence": -1.17, "conduction": 2.38}}, "G₀W₀ from HSE06, in the bulk crystal, on HSE06's scale, with no like correction to the defect's levels": {"known_error": "G₀W₀'s edges aren't shown to be better than the hybrids'. It has no vertex terms or vibrations, its gap of Si is 1.41 eV, or 26% over the 1.12 measured at room temperature, and a start from r²SCAN made seven crystals' gaps 6 to 15% narrower.", "Si": {"valence": -0.55, "conduction": 0.86}}}, "binding_energy_eV": {"against a free H atom": {"with both in charge +1": {"HSE06": 6.63, "HISS": 6.91}, "with both in charge 0": {"HSE06": 2.39, "HISS": 2.48, "r²SCAN": 2.48}, "with both in charge −1": {"HSE06": 3.38, "HISS": 3.41, "r²SCAN": 3.3}, "with both in charge −2": {"HSE06": 0.67, "HISS": 0.82, "r²SCAN": 0.69}, "at the valence edge": {"HSE06": 4.18, "HISS": 4.56, "r²SCAN": 3.97}, "at mid-gap": {"HSE06": 3.62, "HISS": 3.86, "r²SCAN": 3.59}, "at the conduction edge": {"HSE06": 3.38, "HISS": 3.41, "r²SCAN": 3.3}}, "against interstitial H, as found at one place 8.5 Å into the Si": {"at the valence edge, where HSE06 gives that the charge +1": {"HSE06": 2.66, "r²SCAN": 2.59}, "at mid-gap, where HSE06 gives that the charge +1": {"HSE06": 2.66, "r²SCAN": 2.59}, "at the conduction edge, where HSE06 gives that the charge −1": {"HSE06": 2.45, "r²SCAN": 2.4}}}, "reaction_energy_at_mid-gap_eV": {"exchanging atoms with H₂ molecules": {"HSE06": -1.35, "HISS": -1.6, "r²SCAN": -1.25}}, "effect on the gap of Si": {"bare, it has a deep level in the gap; with the passivant, it has a deep level in the gap": ["HSE06", "HISS", "TASK", "r²SCAN"]}, "lowest_held_charges_as_the_Fermi_level_rises_through_that_gap": {"bare": {"HSE06": ["0", "−1"], "HISS": ["0", "−1"], "TASK": ["0", "−1", "−2"], "r²SCAN": ["0", "−1"]}, "passivated": {"HSE06": ["+1", "−1"], "HISS": ["+1", "−1"], "TASK": ["+1", "−1"], "r²SCAN": ["+1", "−1"]}}, "charge_transition_levels_eV": {"bare": {"+2/+1, which are never the lowest together in HSE06": {"HSE06": -0.19, "HISS": -0.12}, "+2/0": {"HSE06": -1.32, "HISS": -1.23}, "+1/0, which are never the lowest together in HSE06": {"HSE06": -2.45, "HISS": -2.34, "TASK": -3.11}, "0/−1": {"HSE06": 1.0, "HISS": 1.2, "TASK": 0.69, "r²SCAN": 0.65}, "−1/−2": {"HSE06": 1.17, "HISS": 1.53, "TASK": 0.96, "r²SCAN": 0.94}}, "passivated": {"+1/0, which are never the lowest together in HSE06": {"HSE06": 1.79, "HISS": 2.08, "TASK": 1.7, "r²SCAN": 1.48}, "+1/−1": {"HSE06": 0.9, "HISS": 1.17, "TASK": 0.76, "r²SCAN": 0.66}, "0/−1, which are never the lowest together in HSE06": {"HSE06": 0.01, "HISS": 0.26, "TASK": -0.19, "r²SCAN": -0.16}, "−1/−2, which are never the lowest together in HSE06": {"HSE06": 3.88, "HISS": 4.12, "TASK": 3.82, "r²SCAN": 3.54}, "−1/−3": {"HSE06": 3.22, "HISS": 3.51, "TASK": 3.01, "r²SCAN": 2.83}, "−2/−3, which are never the lowest together in HSE06": {"HSE06": 2.56, "HISS": 2.89, "TASK": 2.2}}}, "agreement_of_the_functionals": {"spread_of_the_binding_energy_at_mid-gap": "0.27 eV, or 7% of HSE06's binding energy", "all_give_the_reaction_with_the_elements_one_sign": true}, "bare_at_mid-gap_in_HSE06": [{"charge": "0", "net_spin_moment_mu_B": 0, "atoms": [{"atom": "N225", "bonds_angstrom": {"Si103": 1.679, "Si104": 1.826, "Si110": 1.867}, "bond_angles_degrees": [100.2, 120.7, 134.8], "iao_charge": -1.01, "iao_charge_in_the_clean_stack": -1.06}, {"atom": "N219", "bonds_angstrom": {"Si103": 1.646, "Si186": 1.752, "Si184": 1.795}, "bond_angles_degrees": [87.2, 126.7, 142.7], "iao_charge": -1.07, "iao_charge_in_the_clean_stack": -1.04}, {"atom": "Si103", "bonds_angstrom": {"N219": 1.646, "N225": 1.679, "Si109": 2.373}, "bond_angles_degrees": [111.1, 119.5, 128.6], "iao_charge": 1.02, "iao_charge_in_the_clean_stack": -0.07}, {"atom": "Si104", "bonds_angstrom": {"N225": 1.826, "Si97": 2.332, "Si94": 2.345, "Si113": 2.532}, "bond_angles_degrees": [101.9, 102.7, 102.9, 106.3, 115.6, 128.1], "iao_charge": 0.34, "iao_charge_in_the_clean_stack": -0.13}, {"atom": "Si91", "bonds_angstrom": {"Si82": 2.353, "Si110": 2.359, "Si88": 2.391, "Si101": 2.417}, "bond_angles_degrees": [98.6, 104.2, 105.7, 109.7, 115.5, 120.6], "iao_charge": 0.01, "iao_charge_in_the_clean_stack": 0.0}, {"atom": "Si93", "bonds_angstrom": {"Si85": 2.322, "Si100": 2.329, "Si90": 2.341, "Si110": 2.346}, "bond_angles_degrees": [106.1, 106.3, 107.0, 108.3, 113.4, 115.3], "iao_charge": -0.04, "iao_charge_in_the_clean_stack": -0.01}, {"atom": "Si101", "bonds_angstrom": {"Si92": 2.322, "Si116": 2.386, "Si91": 2.417}, "bond_angles_degrees": [88.2, 102.0, 108.7], "iao_charge": -0.29, "iao_charge_in_the_clean_stack": -0.08}, {"atom": "Si110", "bonds_angstrom": {"N225": 1.867, "Si93": 2.346, "Si91": 2.359, "Si117": 2.541}, "bond_angles_degrees": [93.8, 101.4, 112.0, 113.8, 115.7, 118.2], "iao_charge": 0.38, "iao_charge_in_the_clean_stack": 0.8}], "distances_across_the_defect_angstrom": {"N219–Si103": 1.65, "N225–Si103": 1.68, "N225–Si104": 1.83, "N225–N219": 2.74, "Si103–Si104": 3.05, "N219–Si104": 4.21}, "new_bonds_angstrom": {"Si91–Si110": 2.36, "Si93–Si110": 2.35, "Si102–N201": 1.78, "Si103–Si109": 2.37, "Si103–N219": 1.65, "Si103–N225": 1.68, "Si104–N225": 1.83, "Si110–Si117": 2.54, "Si184–N219": 1.79}, "broken_bonds_angstrom": {"Si91–Si103": 4.83, "Si93–Si103": 3.73, "Si101–Si110": 4.04, "Si102–Si110": 5.27, "Si103–Si117": 3.47, "Si109–N219": 3.64, "Si110–N201": 5.33, "Si184–N225": 3.8}, "largest_move_of_a_host_atom_angstrom": {"within 5 Å": 3.7, "beyond": 0.98}, "localised_orbitals": [{"eV": 1.38, "spin": "both", "filling": 0.0, "share_on_the_near_atoms": 0.45, "largest_shares": {"Si103": 0.19, "Si109": 0.04, "N219": 0.04, "Si100": 0.04}}], "included_correction_for_periodic_images_eV": 0.0}], "passivated_in_HSE06": [{"charge": "+1", "net_spin_moment_mu_B": 0, "atoms": [{"atom": "H254", "bonds_angstrom": {"N225": 1.011}, "iao_charge": 0.3}, {"atom": "N225", "bonds_angstrom": {"H254": 1.011, "Si103": 1.71, "Si104": 1.733}, "bond_angles_degrees": [114.3, 115.2, 127.9], "iao_charge": -1.0, "iao_charge_in_the_clean_stack": -1.06}, {"atom": "N219", "bonds_angstrom": {"Si103": 1.7, "Si186": 1.725, "Si184": 1.755}, "bond_angles_degrees": [87.9, 134.8, 134.9], "iao_charge": -1.12, "iao_charge_in_the_clean_stack": -1.04}, {"atom": "Si103", "bonds_angstrom": {"N219": 1.7, "N225": 1.71, "Si110": 2.344, "Si109": 2.462}, "bond_angles_degrees": [103.3, 104.7, 108.6, 111.3, 114.1, 114.3], "iao_charge": 0.85, "iao_charge_in_the_clean_stack": -0.07}, {"atom": "Si104", "bonds_angstrom": {"N225": 1.733, "Si113": 2.337, "Si94": 2.351, "Si97": 2.352}, "bond_angles_degrees": [97.6, 111.0, 111.6, 111.6, 111.7, 112.6], "iao_charge": 0.39, "iao_charge_in_the_clean_stack": -0.13}, {"atom": "Si91", "bonds_angstrom": {"Si101": 2.343, "Si82": 2.348, "Si110": 2.365, "Si88": 2.402}, "bond_angles_degrees": [100.0, 108.3, 108.8, 111.6, 111.7, 115.6], "iao_charge": 0.01, "iao_charge_in_the_clean_stack": 0.0}, {"atom": "Si93", "bonds_angstrom": {"Si110": 2.315, "Si90": 2.315, "Si100": 2.322, "Si85": 2.326}, "bond_angles_degrees": [98.7, 108.9, 109.3, 110.8, 112.3, 115.5], "iao_charge": 0.0, "iao_charge_in_the_clean_stack": -0.01}, {"atom": "Si101", "bonds_angstrom": {"Si116": 2.294, "Si92": 2.342, "Si91": 2.343}, "bond_angles_degrees": [105.8, 117.7, 121.9], "iao_charge": 0.21, "iao_charge_in_the_clean_stack": -0.08}], "distances_across_the_defect_angstrom": {"N219–Si103": 1.7, "N225–Si103": 1.71, "N225–Si104": 1.73, "N225–N219": 2.7, "Si103–Si104": 3.09, "N219–Si104": 4.39}, "new_bonds_angstrom": {"Si91–Si110": 2.37, "Si93–Si110": 2.32, "Si102–N201": 1.78, "Si103–Si109": 2.46, "Si103–Si110": 2.34, "Si103–N219": 1.7, "Si103–N225": 1.71, "Si104–N225": 1.73, "Si110–Si117": 2.35, "Si184–N219": 1.75, "N225–H254": 1.01}, "broken_bonds_angstrom": {"Si91–Si103": 4.22, "Si93–Si103": 3.64, "Si101–Si110": 3.98, "Si102–Si110": 5.7, "Si103–Si117": 3.44, "Si109–N219": 3.52, "Si110–N201": 5.74, "Si110–N225": 3.37, "Si184–N225": 3.47}, "largest_move_of_a_host_atom_angstrom": {"within 5 Å": 4.06, "beyond": 0.87}, "included_correction_for_periodic_images_eV": 0.05, "near_atoms_angstrom": {"H254": [1.08, 0.79, 0.1], "N225": [0.65, 1.05, -0.78], "N228": [-0.23, -1.38, 1.62], "Si103": [-0.84, 1.87, -0.65], "N219": [-1.52, 1.3, 0.8], "Si184": [-1.42, -0.19, 1.72], "Si121": [-0.49, -2.7, 0.49], "Si104": [1.72, 1.0, -2.14], "H142": [1.36, -0.22, 2.65], "H122": [-1.52, -2.52, -0.61], "N201": [0.99, -3.04, -0.25], "Si110": [-2.37, 1.15, -2.28], "Si186": [-2.17, 2.05, 2.22], "N151": [3.76, -0.56, -0.15], "Si94": [1.48, -0.97, -3.41], "Si182": [0.12, -2.6, 2.87], "N141": [1.42, -0.1, 3.66], "Si113": [3.73, 0.99, -0.96], "N218": [-0.7, -3.8, 1.8], "Si91": [-2.27, -0.85, -3.54], "Si183": [1.99, -3.77, 1.02], "Si109": [-0.66, 4.32, -0.78], "Si101": [-2.56, -2.83, -2.33], "N231": [1.65, -3.36, 2.75], "Si97": [1.51, 2.92, -3.48], "Si82": [-0.36, -0.93, -4.89], "Si116": [-4.32, -2.45, -0.91], "Si93": [-2.37, 2.9, -3.8], "Si100": [-2.39, 4.67, -2.29], "Si85": [-0.35, 2.91, -4.95], "Si92": [-2.31, -4.86, -3.47], "Si88": [-4.22, -0.94, -4.95], "Si90": [-4.27, 2.91, -5.11]}}, {"charge": "0", "net_spin_moment_mu_B": 1, "atoms": [{"atom": "H254", "bonds_angstrom": {"N228": 1.015}, "iao_charge": 0.32}, {"atom": "N225", "bonds_angstrom": {"Si103": 1.734, "Si104": 1.801, "Si110": 1.811}, "bond_angles_degrees": [108.6, 112.3, 135.9], "iao_charge": -1.02, "iao_charge_in_the_clean_stack": -1.06}, {"atom": "N219", "bonds_angstrom": {"Si103": 1.71, "Si186": 1.75, "Si184": 1.763}, "bond_angles_degrees": [86.5, 124.3, 127.4], "iao_charge": -1.09, "iao_charge_in_the_clean_stack": -1.04}, {"atom": "Si103", "bonds_angstrom": {"N219": 1.71, "N225": 1.734, "Si109": 2.388}, "bond_angles_degrees": [102.8, 111.1, 117.4], "iao_charge": 0.7, "iao_charge_in_the_clean_stack": -0.07}, {"atom": "Si104", "bonds_angstrom": {"N225": 1.801, "Si97": 2.336, "Si94": 2.35, "Si113": 2.505}, "bond_angles_degrees": [102.3, 102.7, 103.6, 107.5, 113.7, 127.3], "iao_charge": 0.36, "iao_charge_in_the_clean_stack": -0.13}, {"atom": "Si91", "bonds_angstrom": {"Si82": 2.357, "Si110": 2.361, "Si88": 2.416, "Si101": 2.465}, "bond_angles_degrees": [101.8, 104.1, 107.1, 112.8, 113.6, 116.2], "iao_charge": -0.01, "iao_charge_in_the_clean_stack": 0.0}, {"atom": "Si93", "bonds_angstrom": {"Si100": 2.318, "Si85": 2.322, "Si90": 2.339, "Si110": 2.35}, "bond_angles_degrees": [102.6, 106.2, 108.0, 108.2, 113.0, 118.0], "iao_charge": -0.04, "iao_charge_in_the_clean_stack": -0.01}, {"atom": "Si101", "bonds_angstrom": {"Si92": 2.331, "Si116": 2.347, "Si121": 2.386, "Si91": 2.465}, "bond_angles_degrees": [91.6, 94.6, 106.1, 113.4, 117.3, 127.9], "iao_charge": -0.05, "iao_charge_in_the_clean_stack": -0.08}], "distances_across_the_defect_angstrom": {"N219–Si103": 1.71, "N225–Si103": 1.73, "N225–Si104": 1.8, "N225–N219": 2.69, "Si103–Si104": 2.87, "N219–Si104": 4.2}, "new_bonds_angstrom": {"Si91–Si110": 2.36, "Si93–Si110": 2.35, "Si101–Si121": 2.39, "Si102–N201": 1.79, "Si103–Si109": 2.39, "Si103–N219": 1.71, "Si103–N225": 1.73, "Si104–N225": 1.8, "Si110–Si117": 2.51, "Si184–N219": 1.76, "N228–H254": 1.01}, "broken_bonds_angstrom": {"Si91–Si103": 4.96, "Si93–Si103": 4.09, "Si101–Si110": 4.1, "Si102–Si110": 5.28, "Si103–Si117": 3.9, "Si109–N219": 3.52, "Si110–N201": 5.23, "Si121–N228": 2.83, "Si184–N225": 3.72}, "largest_move_of_a_host_atom_angstrom": {"within 5 Å": 3.64, "beyond": 0.7}, "hirshfeld_spins": {"Si103": 0.48, "Si109": 0.09}, "hyperfine_couplings_MHz": [{"atom": "Si103", "isotope": "Si-29", "isotropic": -390.4, "principal_values": [-501.8, -337.0, -332.5]}, {"atom": "Si109", "isotope": "Si-29", "isotropic": -113.6, "principal_values": [-136.0, -104.1, -100.8]}, {"atom": "Si100", "isotope": "Si-29", "isotropic": -43.3, "principal_values": [-53.0, -39.2, -37.7]}, {"atom": "N225", "isotope": "N-14", "isotropic": 22.8, "principal_values": [19.9, 20.6, 27.9]}], "localised_orbitals": [{"eV": 0.1, "spin": "up", "filling": 1.0, "share_on_the_near_atoms": 0.66, "largest_shares": {"Si103": 0.36, "Si109": 0.1, "N219": 0.07, "N225": 0.06}}], "included_correction_for_periodic_images_eV": 0.0}, {"charge": "−1", "net_spin_moment_mu_B": 0, "atoms": [{"atom": "H254", "bonds_angstrom": {"N219": 1.012}, "iao_charge": 0.29}, {"atom": "N225", "bonds_angstrom": {"Si110": 1.758, "Si101": 1.761, "Si121": 1.795}, "bond_angles_degrees": [100.7, 121.9, 132.3], "iao_charge": -1.05, "iao_charge_in_the_clean_stack": -1.06}, {"atom": "N219", "bonds_angstrom": {"H254": 1.012, "Si186": 1.755, "Si109": 1.755}, "bond_angles_degrees": [113.4, 114.0, 131.4], "iao_charge": -1.0, "iao_charge_in_the_clean_stack": -1.04}, {"atom": "Si103", "bonds_angstrom": {"Si93": 2.333, "Si110": 2.34, "Si91": 2.348, "Si117": 2.369}, "bond_angles_degrees": [90.3, 100.5, 110.1, 111.5, 121.3, 125.0], "iao_charge": -0.03, "iao_charge_in_the_clean_stack": -0.07}, {"atom": "Si104", "bonds_angstrom": {"Si94": 2.353, "Si97": 2.401, "Si113": 2.404, "Si110": 2.486}, "bond_angles_degrees": [91.2, 101.9, 107.1, 108.3, 119.8, 126.3], "iao_charge": -0.15, "iao_charge_in_the_clean_stack": -0.13}, {"atom": "Si101", "bonds_angstrom": {"N225": 1.761, "Si116": 2.31, "Si91": 2.398, "Si92": 2.471}, "bond_angles_degrees": [91.9, 96.7, 100.6, 106.4, 108.7, 141.0], "iao_charge": 0.48, "iao_charge_in_the_clean_stack": -0.08}, {"atom": "Si110", "bonds_angstrom": {"N225": 1.758, "Si103": 2.34, "Si184": 2.367, "Si104": 2.486}, "bond_angles_degrees": [84.6, 104.2, 107.3, 111.9, 117.8, 126.3], "iao_charge": 0.34, "iao_charge_in_the_clean_stack": 0.8}, {"atom": "Si102", "bonds_angstrom": {"N201": 1.749, "Si111": 2.339, "Si94": 2.404, "Si95": 2.433}, "bond_angles_degrees": [86.6, 102.2, 106.1, 109.8, 122.7, 130.1], "iao_charge": 0.43, "iao_charge_in_the_clean_stack": -0.09}], "distances_across_the_defect_angstrom": {"N225–Si103": 3.25, "N225–Si104": 3.54, "N219–Si103": 3.6, "N219–Si104": 3.76, "Si103–Si104": 3.89, "N225–N219": 4.69}, "new_bonds_angstrom": {"Si101–N225": 1.76, "Si102–N201": 1.75, "Si103–Si110": 2.34, "Si104–Si110": 2.49, "Si110–Si184": 2.37, "Si121–N225": 1.8, "N219–H254": 1.01}, "broken_bonds_angstrom": {"Si101–Si110": 3.22, "Si102–Si110": 3.99, "Si110–N201": 3.79, "Si184–N225": 2.81}, "largest_move_of_a_host_atom_angstrom": {"within 5 Å": 2.12, "beyond": 0.92}, "included_correction_for_periodic_images_eV": 0.09}, {"charge": "−2", "net_spin_moment_mu_B": 1, "atoms": [{"atom": "H254", "bonds_angstrom": {"N225": 1.022}, "iao_charge": 0.3}, {"atom": "N225", "bonds_angstrom": {"H254": 1.022, "Si184": 1.732, "Si110": 1.745}, "bond_angles_degrees": [115.3, 117.0, 123.4], "iao_charge": -1.01, "iao_charge_in_the_clean_stack": -1.06}, {"atom": "N219", "bonds_angstrom": {"Si186": 1.68, "Si109": 1.684}, "bond_angles_degrees": [130.3], "iao_charge": -1.14, "iao_charge_in_the_clean_stack": -1.04}, {"atom": "Si103", "bonds_angstrom": {"Si93": 2.325, "Si91": 2.361, "Si117": 2.377}, "bond_angles_degrees": [99.0, 105.7, 116.2], "iao_charge": -0.01, "iao_charge_in_the_clean_stack": -0.07}, {"atom": "Si104", "bonds_angstrom": {"Si97": 2.322, "Si94": 2.348, "Si113": 2.381}, "bond_angles_degrees": [102.1, 103.8, 105.1], "iao_charge": -0.32, "iao_charge_in_the_clean_stack": -0.13}], "distances_across_the_defect_angstrom": {"N219–Si103": 3.04, "N225–Si104": 3.22, "N225–Si103": 3.4, "N225–N219": 3.41, "Si103–Si104": 3.69, "N219–Si104": 3.81}, "new_bonds_angstrom": {"N225–H254": 1.02}, "largest_move_of_a_host_atom_angstrom": {"within 5 Å": 0.33, "beyond": 0.11}, "hirshfeld_spins": {"Si103": 0.41, "Si104": 0.09}, "hyperfine_couplings_MHz": [{"atom": "Si103", "isotope": "Si-29", "isotropic": -526.3, "principal_values": [-624.5, -479.0, -475.4]}, {"atom": "Si104", "isotope": "Si-29", "isotropic": -156.1, "principal_values": [-174.2, -147.4, -146.7]}, {"atom": "Si91", "isotope": "Si-29", "isotropic": -28.5, "principal_values": [-36.7, -25.4, -23.3]}, {"atom": "Si108", "isotope": "Si-29", "isotropic": -19.4, "principal_values": [-25.7, -17.7, -14.8]}], "localised_orbitals": [{"eV": 0.45, "spin": "up", "filling": 1.0, "share_on_the_near_atoms": 0.56, "largest_shares": {"Si103": 0.14, "Si104": 0.14, "N219": 0.07, "H254": 0.05}}, {"eV": 0.78, "spin": "down", "filling": 1.0, "share_on_the_near_atoms": 0.62, "largest_shares": {"Si104": 0.27, "H254": 0.07, "Si103": 0.07, "N219": 0.04}}, {"eV": 1.21, "spin": "up", "filling": 1.0, "share_on_the_near_atoms": 0.62, "largest_shares": {"Si103": 0.21, "Si104": 0.19, "Si113": 0.05, "Si108": 0.05}}], "included_correction_for_periodic_images_eV": 0.3}, {"charge": "−3", "net_spin_moment_mu_B": 0, "atoms": [{"atom": "H254", "bonds_angstrom": {"Si103": 1.481}, "iao_charge": -0.01}, {"atom": "N225", "bonds_angstrom": {"Si110": 1.649, "Si184": 1.658}, "bond_angles_degrees": [124.3], "iao_charge": -1.14, "iao_charge_in_the_clean_stack": -1.06}, {"atom": "N219", "bonds_angstrom": {"Si109": 1.664, "Si186": 1.667}, "bond_angles_degrees": [133.1], "iao_charge": -1.15, "iao_charge_in_the_clean_stack": -1.04}, {"atom": "Si103", "bonds_angstrom": {"H254": 1.481, "Si93": 2.33, "Si91": 2.35, "Si117": 2.363}, "bond_angles_degrees": [100.3, 103.7, 104.3, 108.8, 119.0, 119.4], "iao_charge": 0.13, "iao_charge_in_the_clean_stack": -0.07}, {"atom": "Si104", "bonds_angstrom": {"Si97": 2.337, "Si113": 2.363, "Si94": 2.366}, "bond_angles_degrees": [98.0, 102.3, 103.3], "iao_charge": -0.23, "iao_charge_in_the_clean_stack": -0.13}], "distances_across_the_defect_angstrom": {"N225–Si104": 3.11, "N219–Si103": 3.2, "N225–Si103": 3.42, "N225–N219": 3.48, "Si103–Si104": 3.77, "N219–Si104": 3.77}, "new_bonds_angstrom": {"Si103–H254": 1.48}, "largest_move_of_a_host_atom_angstrom": {"within 5 Å": 0.38, "beyond": 0.18}, "localised_orbitals": [{"eV": -0.13, "spin": "both", "filling": 1.0, "share_on_the_near_atoms": 0.37, "largest_shares": {"N225": 0.13, "Si94": 0.03, "Si105": 0.03, "Si102": 0.03}}, {"eV": 0.32, "spin": "both", "filling": 1.0, "share_on_the_near_atoms": 0.44, "largest_shares": {"N225": 0.16, "N219": 0.06, "Si101": 0.06, "Si100": 0.04}}, {"eV": 1.49, "spin": "both", "filling": 1.0, "share_on_the_near_atoms": 0.62, "largest_shares": {"Si104": 0.31, "Si113": 0.06, "Si97": 0.06, "H254": 0.06}}], "included_correction_for_periodic_images_eV": 0.71}], "hydrogen's_vibrations_in_r²SCAN": {"charge": "+1", "stretches_with_only_that_bond's_atoms_moving_per_cm": [{"bond": "N225–H254", "length_angstrom": 1.014, "with_H": {"harmonic": 3508, "anharmonic_fundamental": 3355}, "with_D": {"harmonic": 2563, "anharmonic_fundamental": 2481}}], "harmonic_modes_of_its_H_with_all_other_atoms_held_per_cm": [293, 1089, 3394], "their_zero_point_energy_eV": {"H": 0.296, "D": 0.209}}, "higher_forms_with_the_passivant": {"charge +1": {"HSE06": [{"eV_higher": 1.17, "net_spin_moment_mu_B": 0, "new_bonds_angstrom": {"Si91–Si110": 2.35, "Si93–Si110": 2.35, "Si101–Si121": 2.39, "Si102–N201": 1.78, "Si103–Si109": 2.35, "Si103–N219": 1.64, "Si103–N225": 1.68, "Si104–N225": 1.83, "Si110–Si117": 2.54, "Si184–N219": 1.78, "N228–H254": 1.01}, "broken_bonds_angstrom": {"Si91–Si103": 4.81, "Si93–Si103": 3.76, "Si101–Si110": 4.08, "Si102–Si110": 5.29, "Si103–Si117": 3.51, "Si109–N219": 3.6, "Si110–N201": 5.26, "Si121–N228": 2.83, "Si184–N225": 3.76}}, {"eV_higher": 2.42, "net_spin_moment_mu_B": 0, "new_bonds_angstrom": {"Si101–N225": 1.75, "Si102–N201": 1.76, "Si103–Si110": 2.31, "Si103–N219": 1.83, "Si104–Si110": 2.46, "Si110–Si184": 2.34, "Si121–N225": 1.78, "N228–H254": 1.02}, "broken_bonds_angstrom": {"Si91–Si103": 3.81, "Si101–Si110": 3.23, "Si102–Si110": 3.95, "Si110–N201": 3.69, "Si184–N225": 2.82}}], "r²SCAN": [{"eV_higher": 1.19, "net_spin_moment_mu_B": 0, "new_bonds_angstrom": {"Si91–Si110": 2.35, "Si93–Si110": 2.35, "Si101–Si121": 2.38, "Si102–N201": 1.79, "Si103–Si109": 2.35, "Si103–N219": 1.65, "Si103–N225": 1.68, "Si104–N225": 1.83, "Si110–Si117": 2.54, "Si184–N219": 1.78, "N228–H254": 1.02}, "broken_bonds_angstrom": {"Si91–Si103": 4.83, "Si93–Si103": 3.79, "Si101–Si110": 4.08, "Si102–Si110": 5.29, "Si103–Si117": 3.57, "Si109–N219": 3.6, "Si110–N201": 5.26, "Si121–N228": 2.83, "Si184–N225": 3.75}}, {"eV_higher": 2.12, "net_spin_moment_mu_B": 0, "new_bonds_angstrom": {"Si91–Si110": 2.35, "Si93–Si110": 2.35, "Si102–N201": 1.78, "Si103–Si109": 2.36, "Si103–N219": 1.66, "Si103–N225": 1.68, "Si104–N225": 1.83, "Si110–Si117": 2.55, "Si184–N219": 1.77, "N238–H254": 1.03}, "broken_bonds_angstrom": {"Si91–Si103": 4.83, "Si93–Si103": 3.76, "Si101–Si110": 4.04, "Si102–Si110": 5.27, "Si103–Si117": 3.57, "Si109–N219": 3.63, "Si110–N201": 5.26, "Si184–N225": 3.71}}, {"eV_higher": 2.42, "net_spin_moment_mu_B": 0, "new_bonds_angstrom": {"Si101–N225": 1.75, "Si102–N201": 1.77, "Si103–Si110": 2.3, "Si103–N219": 1.84, "Si104–Si110": 2.46, "Si110–Si184": 2.34, "Si121–N225": 1.78, "N228–H254": 1.02}, "broken_bonds_angstrom": {"Si91–Si103": 3.76, "Si101–Si110": 3.23, "Si102–Si110": 3.95, "Si110–N201": 3.69, "Si184–N225": 2.82}}, {"eV_higher": 2.49, "net_spin_moment_mu_B": 0, "new_bonds_angstrom": {"Si91–Si110": 2.35, "Si93–Si110": 2.34, "Si102–N201": 1.77, "Si103–Si109": 2.46, "Si103–N219": 1.82, "Si103–N225": 1.71, "Si104–N225": 1.83, "Si110–Si117": 2.6, "Si184–N219": 1.87, "N219–H254": 1.04}, "broken_bonds_angstrom": {"Si91–Si103": 5.0, "Si93–Si103": 4.1, "Si101–Si110": 4.07, "Si102–Si110": 5.31, "Si103–Si117": 4.11, "Si109–N219": 3.64, "Si110–N201": 5.32, "Si184–N225": 3.85}}, {"eV_higher": 2.66, "net_spin_moment_mu_B": 0, "new_bonds_angstrom": {"Si101–H122": 1.7, "Si101–N225": 1.75, "Si102–N201": 1.75, "Si103–Si110": 2.31, "Si103–N219": 2.02, "Si104–Si110": 2.47, "Si110–Si184": 2.36, "Si121–N225": 1.78, "N219–H254": 1.03}, "broken_bonds_angstrom": {"Si91–Si103": 3.62, "Si101–Si110": 3.24, "Si102–Si110": 3.91, "Si110–N201": 3.67, "Si184–N225": 2.82}}, {"eV_higher": 2.74, "net_spin_moment_mu_B": 0, "new_bonds_angstrom": {"Si101–N225": 1.82, "Si102–N201": 1.76, "Si103–Si110": 2.29, "Si103–N219": 1.84, "Si104–Si110": 2.45, "Si110–Si184": 2.35, "Si121–N225": 2.05, "N225–H254": 1.03}, "broken_bonds_angstrom": {"Si91–Si103": 3.75, "Si101–Si110": 3.33, "Si102–Si110": 4.07, "Si110–N201": 3.79, "Si184–N225": 2.96}}, {"eV_higher": 3.04, "net_spin_moment_mu_B": 0, "new_bonds_angstrom": {"Si101–H122": 1.72, "Si101–N225": 1.75, "Si102–N201": 1.76, "Si103–Si110": 2.3, "Si103–N219": 1.86, "Si104–Si110": 2.44, "Si110–Si184": 2.32, "Si121–N225": 1.79, "N229–H254": 1.03}, "broken_bonds_angstrom": {"Si91–Si103": 3.74, "Si101–Si110": 3.27, "Si102–Si110": 3.96, "Si110–N201": 3.71, "Si184–N225": 2.69}}, {"eV_higher": 3.33, "net_spin_moment_mu_B": 0, "new_bonds_angstrom": {"Si103–N225": 1.92, "N219–H254": 1.02}}, {"eV_higher": 3.37, "net_spin_moment_mu_B": 0, "new_bonds_angstrom": {"Si103–N219": 1.92, "N225–H254": 1.01}, "broken_bonds_angstrom": {"Si91–Si103": 2.68}}, {"eV_higher": 3.43, "net_spin_moment_mu_B": 0, "new_bonds_angstrom": {"Si103–N225": 1.92, "Si104–N225": 1.88, "N219–H254": 1.02}, "broken_bonds_angstrom": {"Si184–N225": 3.84}}, {"eV_higher": 3.49, "net_spin_moment_mu_B": 0, "new_bonds_angstrom": {"N219–H254": 1.02}}, {"eV_higher": 3.62, "net_spin_moment_mu_B": 0, "new_bonds_angstrom": {"N225–H254": 1.02}}, {"eV_higher": 3.76, "net_spin_moment_mu_B": 0, "new_bonds_angstrom": {"Si103–Si104": 2.5, "Si103–N225": 1.8, "N219–H254": 1.01}, "broken_bonds_angstrom": {"Si93–Si103": 2.97, "Si103–Si117": 3.82}}, {"eV_higher": 4.1, "net_spin_moment_mu_B": 0, "new_bonds_angstrom": {"Si103–N219": 1.88, "Si104–N219": 1.92, "N225–H254": 1.02}, "broken_bonds_angstrom": {"Si186–N219": 4.31}}, {"eV_higher": 4.37, "net_spin_moment_mu_B": 0, "new_bonds_angstrom": {"Si103–N219": 1.83, "N219–H254": 1.02}, "broken_bonds_angstrom": {"Si186–N219": 3.57}}, {"eV_higher": 4.46, "net_spin_moment_mu_B": 0, "new_bonds_angstrom": {"Si103–N219": 1.86, "N219–H254": 1.02}, "broken_bonds_angstrom": {"Si109–N219": 3.18}}]}, "charge 0": {"HSE06": [{"eV_higher": 0.9, "net_spin_moment_mu_B": 1, "new_bonds_angstrom": {"Si101–N225": 1.76, "Si102–N201": 1.77, "Si103–Si110": 2.3, "Si103–N219": 1.84, "Si104–Si110": 2.46, "Si110–Si184": 2.34, "Si121–N225": 1.78, "N228–H254": 1.02}, "broken_bonds_angstrom": {"Si91–Si103": 3.44, "Si101–Si110": 3.15, "Si102–Si110": 3.91, "Si110–N201": 3.67, "Si184–N225": 2.82}}], "r²SCAN": [{"eV_higher": 0.43, "net_spin_moment_mu_B": 1, "new_bonds_angstrom": {"Si91–Si110": 2.36, "Si93–Si110": 2.34, "Si102–N201": 1.77, "Si103–Si109": 2.4, "Si103–N219": 1.7, "Si103–N225": 1.83, "Si104–N225": 1.92, "Si110–Si117": 2.48, "Si184–N219": 1.8, "N225–H254": 1.04}, "broken_bonds_angstrom": {"Si91–Si103": 5.04, "Si93–Si103": 4.15, "Si101–Si110": 4.06, "Si102–Si110": 5.4, "Si103–Si117": 3.98, "Si109–N219": 3.56, "Si110–N201": 5.37, "Si184–N225": 3.64}}, {"eV_higher": 0.67, "net_spin_moment_mu_B": 1, "new_bonds_angstrom": {"Si91–Si110": 2.36, "Si93–Si110": 2.34, "Si102–N201": 1.77, "Si103–Si109": 2.41, "Si103–N219": 1.83, "Si103–N225": 1.73, "Si104–N225": 1.82, "Si110–Si117": 2.63, "Si184–N219": 1.85, "N219–H254": 1.04}, "broken_bonds_angstrom": {"Si91–Si103": 5.04, "Si93–Si103": 4.18, "Si101–Si110": 4.08, "Si102–Si110": 5.26, "Si103–Si117": 4.14, "Si109–N219": 3.57, "Si110–N201": 5.25, "Si184–N225": 3.79}}, {"eV_higher": 0.9, "net_spin_moment_mu_B": 1, "new_bonds_angstrom": {"Si91–Si110": 2.36, "Si93–Si110": 2.35, "Si102–N201": 1.78, "Si103–Si109": 2.39, "Si103–N219": 1.73, "Si103–N225": 1.73, "Si104–N225": 1.8, "Si110–Si117": 2.53, "Si184–N219": 1.75, "N238–H254": 1.03}, "broken_bonds_angstrom": {"Si91–Si103": 4.96, "Si93–Si103": 4.08, "Si101–Si110": 4.05, "Si102–Si110": 5.25, "Si103–Si117": 3.92, "Si109–N219": 3.55, "Si110–N201": 5.23, "Si184–N225": 3.67}}, {"eV_higher": 0.98, "net_spin_moment_mu_B": 1, "new_bonds_angstrom": {"Si101–N225": 1.76, "Si102–N201": 1.77, "Si103–Si110": 2.3, "Si103–N219": 1.85, "Si104–Si110": 2.46, "Si110–Si184": 2.34, "Si121–N225": 1.78, "N228–H254": 1.02}, "broken_bonds_angstrom": {"Si91–Si103": 3.43, "Si101–Si110": 3.16, "Si102–Si110": 3.92, "Si110–N201": 3.67, "Si184–N225": 2.83}}, {"eV_higher": 1.14, "net_spin_moment_mu_B": 1, "new_bonds_angstrom": {"Si101–N225": 1.83, "Si102–N201": 1.77, "Si103–Si110": 2.29, "Si103–N219": 1.85, "Si104–Si110": 2.45, "Si110–Si184": 2.34, "Si121–N225": 2.06, "N225–H254": 1.03}, "broken_bonds_angstrom": {"Si91–Si103": 3.44, "Si101–Si110": 3.27, "Si102–Si110": 4.04, "Si110–N201": 3.77, "Si184–N225": 2.96}}, {"eV_higher": 1.7, "net_spin_moment_mu_B": 1, "new_bonds_angstrom": {"Si101–N225": 1.75, "Si102–N201": 1.76, "Si103–Si110": 2.29, "Si103–N219": 1.88, "Si104–Si110": 2.44, "Si110–Si184": 2.32, "Si121–N225": 1.81, "N229–H254": 1.03}, "broken_bonds_angstrom": {"Si91–Si103": 3.41, "Si101–Si110": 3.18, "Si102–Si110": 3.89, "Si110–N201": 3.7, "Si184–N225": 2.69}}, {"eV_higher": 1.78, "net_spin_moment_mu_B": 1, "new_bonds_angstrom": {"Si103–N225": 1.91, "N219–H254": 1.02}}, {"eV_higher": 1.87, "net_spin_moment_mu_B": 1, "new_bonds_angstrom": {"Si103–N219": 1.82, "Si103–N225": 1.74, "Si109–H254": 1.49, "Si117–N219": 1.9}, "broken_bonds_angstrom": {"Si91–Si103": 2.66, "Si93–Si103": 3.54, "Si103–Si117": 3.22, "Si109–N219": 3.6}}, {"eV_higher": 1.96, "net_spin_moment_mu_B": 1, "new_bonds_angstrom": {"N219–H254": 1.02}}, {"eV_higher": 2.02, "net_spin_moment_mu_B": 1, "new_bonds_angstrom": {"N225–H254": 1.02}}, {"eV_higher": 2.06, "net_spin_moment_mu_B": 1, "new_bonds_angstrom": {"Si103–Si104": 2.46, "Si103–N225": 1.84, "N219–H254": 1.01}, "broken_bonds_angstrom": {"Si93–Si103": 2.73, "Si103–Si117": 3.95}}, {"eV_higher": 2.21, "net_spin_moment_mu_B": 1, "new_bonds_angstrom": {"Si103–N219": 1.82, "Si103–N225": 1.88, "Si104–H254": 1.49}, "broken_bonds_angstrom": {"Si91–Si103": 3.42, "Si93–Si103": 2.67}}, {"eV_higher": 2.51, "net_spin_moment_mu_B": 1, "new_bonds_angstrom": {"Si104–N225": 1.73, "N219–H254": 1.02}, "broken_bonds_angstrom": {"Si184–N225": 3.42}}, {"eV_higher": 2.81, "net_spin_moment_mu_B": 1, "new_bonds_angstrom": {"Si103–N219": 1.87, "Si104–N219": 1.91, "N225–H254": 1.02}, "broken_bonds_angstrom": {"Si186–N219": 3.9}}, {"eV_higher": 2.96, "net_spin_moment_mu_B": 1, "new_bonds_angstrom": {"Si103–N219": 1.86, "N219–H254": 1.02}, "broken_bonds_angstrom": {"Si109–N219": 3.16}}, {"eV_higher": 3.16, "net_spin_moment_mu_B": 1, "new_bonds_angstrom": {"Si103–N219": 1.93, "Si104–N225": 1.89, "Si184–N219": 2.16, "N219–H254": 1.03}, "broken_bonds_angstrom": {"Si97–Si104": 2.66, "Si109–N219": 3.46}}, {"eV_higher": 3.24, "net_spin_moment_mu_B": 1, "new_bonds_angstrom": {"Si104–N225": 1.81, "Si104–H254": 1.48}, "broken_bonds_angstrom": {"Si97–Si104": 3.39}}]}, "charge −1": {"r²SCAN": [{"eV_higher": 1.07, "net_spin_moment_mu_B": 0, "new_bonds_angstrom": {"Si101–N225": 1.77, "Si102–N201": 1.77, "Si103–Si110": 2.32, "Si104–Si110": 2.47, "Si110–Si184": 2.32, "Si121–N225": 1.77, "N228–H254": 1.02}, "broken_bonds_angstrom": {"Si101–Si110": 3.26, "Si102–Si110": 4.08, "Si110–N201": 3.81, "Si184–N225": 2.82}}, {"eV_higher": 1.13, "net_spin_moment_mu_B": 0, "new_bonds_angstrom": {"Si91–Si110": 2.35, "Si93–Si110": 2.35, "Si101–Si121": 2.39, "Si102–N201": 1.79, "Si103–Si109": 2.42, "Si103–N219": 1.76, "Si103–N225": 1.76, "Si104–N225": 1.81, "Si110–Si117": 2.47, "Si184–N219": 1.75, "N228–H254": 1.02}, "broken_bonds_angstrom": {"Si91–Si103": 4.98, "Si93–Si103": 4.21, "Si101–Si110": 4.09, "Si102–Si110": 5.32, "Si103–Si117": 4.06, "Si109–N219": 3.43, "Si110–N201": 5.29, "Si121–N228": 2.84, "Si184–N225": 3.72}}, {"eV_higher": 1.24, "net_spin_moment_mu_B": 0, "new_bonds_angstrom": {"Si91–Si110": 2.39, "Si93–Si110": 2.34, "Si102–N201": 1.78, "Si103–Si109": 2.46, "Si103–Si110": 2.32, "Si103–N219": 1.82, "Si103–N225": 1.64, "Si104–N225": 1.66, "Si110–Si117": 2.34, "Si184–N219": 1.85, "N219–H254": 1.03}, "broken_bonds_angstrom": {"Si91–Si103": 4.16, "Si93–Si103": 3.47, "Si101–Si110": 4.14, "Si102–Si110": 5.62, "Si103–Si117": 3.51, "Si109–N219": 3.45, "Si110–N201": 5.57, "Si110–N225": 3.41, "Si184–N225": 3.6}}, {"eV_higher": 1.48, "net_spin_moment_mu_B": 0, "new_bonds_angstrom": {"Si101–H122": 1.82, "Si101–N225": 1.77, "Si102–N201": 1.76, "Si103–Si110": 2.33, "Si104–Si110": 2.44, "Si110–Si184": 2.3, "Si121–N225": 1.79, "N229–H254": 1.02}, "broken_bonds_angstrom": {"Si101–Si110": 3.31, "Si102–Si110": 4.11, "Si110–N201": 3.87, "Si184–N225": 2.66}}, {"eV_higher": 1.64, "net_spin_moment_mu_B": 0, "new_bonds_angstrom": {"Si101–N225": 1.79, "Si102–N201": 1.79, "Si103–Si110": 2.29, "Si103–N219": 1.9, "Si104–Si110": 2.47, "Si110–Si184": 2.32, "Si121–N225": 1.74, "N228–H254": 1.02}, "broken_bonds_angstrom": {"Si91–Si103": 3.03, "Si101–Si110": 3.12, "Si102–Si110": 3.88, "Si110–N201": 3.55, "Si121–N228": 2.71, "Si184–N225": 2.9}}, {"eV_higher": 1.72, "net_spin_moment_mu_B": 0, "new_bonds_angstrom": {"Si101–N225": 1.84, "Si102–N201": 1.78, "Si103–Si110": 2.27, "Si103–N219": 1.91, "Si104–Si110": 2.44, "Si110–Si184": 2.34, "Si121–N225": 2.05, "N225–H254": 1.03}, "broken_bonds_angstrom": {"Si91–Si103": 3.03, "Si101–Si110": 3.24, "Si102–Si110": 4.01, "Si110–N201": 3.75, "Si184–N225": 2.95}}, {"eV_higher": 2.34, "net_spin_moment_mu_B": 0, "new_bonds_angstrom": {"Si103–N219": 1.84, "Si103–N225": 1.78, "Si109–H254": 1.49, "Si117–N219": 1.88}, "broken_bonds_angstrom": {"Si93–Si103": 3.1, "Si103–Si117": 3.17, "Si109–N219": 3.61}}, {"eV_higher": 2.39, "net_spin_moment_mu_B": 0, "new_bonds_angstrom": {"Si103–N219": 1.95, "N225–H254": 1.02}, "broken_bonds_angstrom": {"Si91–Si103": 2.65}}, {"eV_higher": 2.47, "net_spin_moment_mu_B": 0, "new_bonds_angstrom": {"Si103–N225": 1.92, "N219–H254": 1.02}}, {"eV_higher": 2.52, "net_spin_moment_mu_B": 0, "new_bonds_angstrom": {"N219–H254": 1.02}}, {"eV_higher": 2.68, "net_spin_moment_mu_B": 0, "new_bonds_angstrom": {"Si103–N219": 2.01, "Si103–N225": 1.95, "Si104–H254": 1.49}, "broken_bonds_angstrom": {"Si91–Si103": 2.71, "Si93–Si103": 2.64}}, {"eV_higher": 2.86, "net_spin_moment_mu_B": 0, "new_bonds_angstrom": {"Si104–N225": 1.99, "N219–H254": 1.02}, "broken_bonds_angstrom": {"Si97–Si104": 2.64}}, {"eV_higher": 3.23, "net_spin_moment_mu_B": 0, "new_bonds_angstrom": {"Si103–H254": 1.47, "Si104–N225": 1.9}, "broken_bonds_angstrom": {"Si97–Si104": 2.66}}, {"eV_higher": 3.64, "net_spin_moment_mu_B": 0, "new_bonds_angstrom": {"Si103–N219": 1.85, "N219–H254": 1.03}, "broken_bonds_angstrom": {"Si109–N219": 3.16}}, {"eV_higher": 3.9, "net_spin_moment_mu_B": 0, "new_bonds_angstrom": {"Si104–N225": 1.82, "Si104–H254": 1.48}, "broken_bonds_angstrom": {"Si97–Si104": 3.08}}]}, "charge −2": {"HSE06": [{"eV_higher": 0.11, "net_spin_moment_mu_B": 1, "new_bonds_angstrom": {"Si103–N219": 2.04, "N225–H254": 1.02}, "broken_bonds_angstrom": {"Si91–Si103": 2.67}}], "r²SCAN": [{"eV_higher": 0.08, "net_spin_moment_mu_B": 1, "new_bonds_angstrom": {"Si103–N219": 2.03, "N225–H254": 1.02}, "broken_bonds_angstrom": {"Si91–Si103": 2.66}}, {"eV_higher": 0.63, "net_spin_moment_mu_B": 1, "new_bonds_angstrom": {"Si104–H254": 1.49}}, {"eV_higher": 0.76, "net_spin_moment_mu_B": 1, "new_bonds_angstrom": {"Si103–H254": 1.48}}, {"eV_higher": 1.1, "net_spin_moment_mu_B": 1, "new_bonds_angstrom": {"Si104–N225": 1.82, "Si104–H254": 1.47}, "broken_bonds_angstrom": {"Si97–Si104": 3.1}}]}, "charge −3": {"r²SCAN": [{"eV_higher": 0.45, "net_spin_moment_mu_B": 0, "new_bonds_angstrom": {"Si104–N225": 1.83, "Si104–H254": 1.48}, "broken_bonds_angstrom": {"Si97–Si104": 3.09}}]}}, "charges_tried_and_not_held_with_the_passivant": {"r²SCAN": {"−4": "an electron lay in the stack's own empty states, wholly or in part"}}, "run_times": ["r²SCAN relaxation in our DFT code, 72 runs (252 to 254 atoms): 48 to 2,341 s each on 16 vCPUs (AMD EPYC, AMD EPYC 9755, Intel Xeon, Intel Xeon 6975P-C).", "search of the defect's forms with the learned potential PET-MAD, 6 runs (252 to 254 atoms): 218 to 1,492 s each on 16 vCPUs (AMD EPYC, Intel Xeon).", "r²SCAN single point with a search for lower states in our DFT code, 9 runs (252 to 254 atoms): 81 to 566 s each on 16 vCPUs (AMD EPYC, AMD EPYC 9755, Intel Xeon, Intel Xeon 6975P-C).", "r²SCAN rough single points on the proposed forms in our DFT code, 18 runs (252 to 254 atoms): 19 to 262 s each on 16 vCPUs (AMD EPYC, AMD EPYC 9755, Intel Xeon, Intel Xeon 6975P-C).", "relaxations with a learned potential, and not DFT, 25 runs (252 to 254 atoms): 5 to 17 s each on one shared H100.", "r²SCAN relaxation in our DFT code, 111 runs (252 to 253 atoms): 9 to 27 s each on one H100.", "r²SCAN single point with a search for lower states in our DFT code, 20 runs (252 to 253 atoms): 10 to 27 s each on one H100.", "HSE06 relaxation in our DFT code, 2 runs (252 to 253 atoms): 280 to 325 s each on 16 vCPUs (AMD EPYC).", "HSE06 single point with a search for lower states in our DFT code, 3 runs (252 to 253 atoms): 389 to 718 s each on 32 vCPUs (AMD EPYC, Intel Xeon).", "HSE06 relaxation in our DFT code, 26 runs (252 to 254 atoms): 12 to 39 s each on one H100.", "HSE06 single point with a search for lower states in our DFT code, 16 runs (252 to 254 atoms): 29 to 44 s each on one H100.", "HISS single point with a search for lower states in our DFT code, 9 runs (252 to 253 atoms): 43 to 62 s each on one H100.", "HISS single point with a search for lower states in our DFT code, 2 runs (252 to 253 atoms): 376 to 730 s each on 32 vCPUs (AMD EPYC).", "TASK single point with a search for lower states in our DFT code, 9 runs (252 to 253 atoms): 11 to 34 s each on one H100.", "TASK single point with a search for lower states in our DFT code, 2 runs (252 to 253 atoms): 80 to 210 s each on 16 vCPUs (AMD EPYC, Intel Xeon).", "r²SCAN displacements of hydrogen in our DFT code (253 atoms): 453 s on 16 vCPUs (Intel Xeon 6975P-C).", "HSE06 relaxation in our DFT code (254 atoms): 26 s on one H200.", "HSE06 single point with a search for lower states in our DFT code, 2 runs (254 atoms): 33 s each on one H200."]}